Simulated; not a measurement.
{"formula": "CaNiO3", "space_group": "P6_3/mmc", "property": "infrared spectrum", "method": {"name": "r²SCAN+U (U = 2.4 eV on Ni), from the harmonic vibrations at Γ and the Born charges", "program": "dft", "known_error": "In our tests of r²SCAN on 200 measured infrared and Raman lines of 41 crystals, half of the frequencies were within 1.6% and nine in ten within 7%, soft ones worst, but no intensity was compared with a measurement."}, "notes": ["By symmetry, the optical modes are A1g + E1g + 3E2g, seen in Raman spectra alone; 2A2u + 3E1u, seen in infrared spectra alone; and A2g + 2B1g + B1u + 2B2u + 2E2u, seen in neither.", "Only a few kinds of bond are examined in naming a mode's motion, so it may also stretch others.", "The lines are at their harmonic, transverse frequencies, and a negative one is imaginary. Stability away from Γ wasn't calculated. Intensities are areas, averaged over directions and for a mole of the formula as it's written. A relative one has the largest as 100, and is null where symmetry forbids the line. Brackets give the direction of the field that is absorbed. Only the main shares of the kinetic energy are given.", "The remaining notes are on the crystal's structure and ground state.", "In a compound of low-spin Fe, Co or Ni without moments, the gap in r²SCAN+U can be too wide as well as too narrow."], "values": {"infrared_active_lines": 5, "strongest_line_cm-1": null, "as_calculated_for_the_unstable_structure": {"strongest_line_cm-1": 495, "its_intensity_km_per_mol": 1503, "total_intensity_km_per_mol": 3090, "highest_polar_longitudinal_frequency_cm-1": 696, "lines": [{"frequency_cm-1": -113, "symmetry": "A2g", "relative_intensity": null, "raman_active": false, "kinetic_energy": "O 100%"}, {"frequency_cm-1": -104, "symmetry": "A2u (∥ c)", "relative_intensity": 22, "raman_active": false, "kinetic_energy": "Ca 72%, O 15%"}, {"frequency_cm-1": 85, "symmetry": "B1g", "relative_intensity": null, "raman_active": false, "kinetic_energy": "Ca 99%"}, {"frequency_cm-1": 149, "symmetry": "E1u (⊥ c)", "relative_intensity": 43, "raman_active": false, "kinetic_energy": "Ca 73%"}, {"frequency_cm-1": 174, "symmetry": "E2g", "relative_intensity": null, "raman_active": true, "kinetic_energy": "Ca 100%"}, {"frequency_cm-1": 280, "symmetry": "E2u", "relative_intensity": null, "raman_active": false, "kinetic_energy": "Ni 55%, O 45%"}, {"frequency_cm-1": 281, "symmetry": "B1u", "relative_intensity": null, "raman_active": false, "kinetic_energy": "O 100%"}, {"frequency_cm-1": 332, "symmetry": "E2g", "relative_intensity": null, "raman_active": true, "kinetic_energy": "O 100%"}, {"frequency_cm-1": 429, "symmetry": "E1u (⊥ c)", "relative_intensity": 0, "raman_active": false, "kinetic_energy": "O 89%"}, {"frequency_cm-1": 445, "symmetry": "E1g", "relative_intensity": null, "raman_active": true, "kinetic_energy": "O 100%", "motion": "stretches Ni–O"}, {"frequency_cm-1": 470, "symmetry": "E2u", "relative_intensity": null, "raman_active": false, "kinetic_energy": "O 55%, Ni 45%", "motion": "stretches Ni–O"}, {"frequency_cm-1": 495, "symmetry": "A2u (∥ c)", "relative_intensity": 100, "raman_active": false, "kinetic_energy": "O 52%, Ni 48%", "motion": "stretches Ni–O"}, {"frequency_cm-1": 517, "symmetry": "B2u", "relative_intensity": null, "raman_active": false, "kinetic_energy": "Ni 64%, O 36%"}, {"frequency_cm-1": 556, "symmetry": "B1g", "relative_intensity": null, "raman_active": false, "kinetic_energy": "O 99%", "motion": "stretches Ni–O"}, {"frequency_cm-1": 573, "symmetry": "E2g", "relative_intensity": null, "raman_active": true, "kinetic_energy": "O 100%", "motion": "stretches Ni–O"}, {"frequency_cm-1": 648, "symmetry": "E1u (⊥ c)", "relative_intensity": 41, "raman_active": false, "kinetic_energy": "O 63%, Ni 37%", "motion": "stretches Ni–O"}, {"frequency_cm-1": 685, "symmetry": "A1g", "relative_intensity": null, "raman_active": true, "kinetic_energy": "O 100%", "motion": "stretches Ni–O"}, {"frequency_cm-1": 711, "symmetry": "B2u", "relative_intensity": null, "raman_active": false, "kinetic_energy": "O 64%, Ni 36%", "motion": "stretches Ni–O"}]}}, "structure": {"cell": {"a": 5.165, "c": 4.72}, "sites": [["Ca", "2c", "1/3", "2/3", 0.25], ["Ni", "2a", 0, 0, 0], ["O", "6h", 0.8406, 0.6812, 0.25]], "relaxed_in": "r²SCAN+U (U = 2.4 eV on Ni)", "starting_structure": "a calculated one from the Alexandria database"}, "ground_state": {"method": "r²SCAN+U", "program": "dft", "energy_above_hull_meV_per_atom": 82, "magnetic_order": "none"}, "notes_on_the_results": {"notes": ["No line or strength counts as a value, since the structure is unstable.", "The Born charges, as means over directions and each element's atoms, are 2.88 for Ca, 2.43 for Ni and −1.77 for O. A line's dipole needn't follow from the mean Born charges, since their principal values run from 1.13 to 5.03 for Ni and from −2.59 to −0.79 for O.", "An imaginary frequency means that in r²SCAN+U the crystal would distort along that vibration. Moving the atoms along the vibration at 113i cm⁻¹ would lower the space group to P6_3/m.", "The remaining notes are on the crystal's structure and ground state.", "Another structure of this formula, one from our own calculations in space group P6_322, lies 71 meV per atom below the crystal."]}, "run_times": {"this_property": ["r²SCAN+U DFPT Γ-point phonons, permittivity and Born charges with their ground state (10 atoms, 162 k-points, further k-points of its own for the field's response): 25 s on 16 vCPUs (AMD EPYC)."]}}